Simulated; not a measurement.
{"formula": "MoMnCo", "space_group": "Imma", "property": "orbital make-up of the electronic states", "method": {"name": "r²SCAN, with Löwdin's projections of the states", "program": "our DFT code", "known_error": "In our tests on 61 crystals, our DFT code and VASP agreed within 0.05 eV on a centre and 1 point on a share nine times in ten, but another choice of orbitals often changes a share by 10 to 60% of itself, and typically moves a centre by 0.1 eV, or by 0.3 for an early metal's d and 0.7 for a metal's p."}, "notes": ["Our DFT code projects the states on free atoms' orbitals, made orthogonal by Löwdin's method, and our own script averages over energy, so counts and shares are approximate.", "A shell's centre is the mean energy of the middle 80% of its filled states, over all its element's atoms, and its marks are the means around their 10% and 90% points. Its count includes its share of the bonds, so a formally empty shell has one too.", "Energies are from the Fermi level, and states are counted down to −12 eV, or −17 for Mo 4d. A shell may have gaps between its marks, so its centre is a mean and needn't be a level. Weight in a distant band can pull a mark far out, and the centre too.", "Densities of states are of both spins, and are converged to about 5%, except beside narrow peaks and in dips. Those at the Fermi level are averaged over about 0.1 eV, so beside a steep edge they take in its tail.", "The rest of the states lies in shells that aren't named, such as most elements' outer s, or in no orbital, as between the atoms. Most metals' empty p shells aren't projected on, so their neighbours' counts and shares take in part of that weight.", "The remaining notes are on the crystal's structure and ground state.", "r²SCAN puts the magnetic metals Cr, Fe and Co too low in energy beside many of their compounds, so one that has been made can seem unstable, most of all where that element is among its competing phases.", "r²SCAN can give a metal moments that are too large, or that the real one lacks, and can choose the wrong order."], "structure": {"cell": {"a": 4.69, "b": 4.795, "c": 6.69}, "sites": [["Mo", "4e", 0, 0.25, 0.6283], ["Mn", "4c", 0.25, 0.25, 0.25], ["Co", "4a", 0, 0, 0]], "relaxed_in": "r²SCAN", "starting_structure": "a calculated one from the Alexandria database"}, "values": {"filled_shells": {"Mo 4d": {"electrons_per_atom": 5.3, "centre_eV": -2.49, "lower_mark_eV": -4.8, "upper_mark_eV": -0.5}, "Mn 3d": {"electrons_per_atom": 5.7, "centre_eV": -3.02, "lower_mark_eV": -4.8, "upper_mark_eV": -0.9}, "Co 3d": {"electrons_per_atom": 7.8, "centre_eV": -2.27, "lower_mark_eV": -4.2, "upper_mark_eV": -0.6}}, "states_at_the_fermi_level_per_eV_per_atom": 0.58, "mean_states_per_eV_per_atom_in_ranges_from_the_fermi_level": {"−1.5 to 0 eV": 1.27, "−0.3 to 0 eV": 0.74, "0 to 0.3 eV": 0.66, "0 to 1.5 eV": 1.06}, "shares_at_the_fermi_level_percent": {"Mo 4d": 39, "Co 3d": 36, "Mn 3d": 16, "the rest": 9}, "states_at_the_fermi_level_per_eV_per_atom_of_its_element": {"Mo 4d": 0.68, "Mn 3d": 0.29, "Co 3d": 0.63}}, "ground_state": {"method": "r²SCAN", "program": "our DFT code", "energy_above_hull_meV_per_atom": 199, "magnetic_order": "antiferromagnetic"}, "notes_on_the_results": {"notes": ["Within 1.5 eV of the Fermi level the density of states, per eV and atom and averaged over about 0.1 eV, is highest (1.81) at −1.40 eV. It stays above half of that from −1.68 to −0.23 eV, which reaches beyond those 1.5 eV. Within 1.5 eV of the Fermi level it is lowest (0.58) at the Fermi level."]}, "run_times": {"this_property": ["Our DFT code, r²SCAN single point with density of states (6 atoms, 11×11×11 k-mesh, 20×20×20 k-mesh for the density of states, spin-polarised): 1.7 min on 16 vCPUs (AMD EPYC)."]}}